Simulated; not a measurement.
{"step": "a step that breaks O230–H246 and forms H245–H246, which the search gave in place of Si–H + H on an anion → bare Si + H₂, in a cell of charge +1", "site": "a dangling bond on Si, backed by two N and one O", "place": "3.5 Å into the amorphous Si₂N₂O from interface 1, Si(001) under Si₂N₂O", "stack": "Si₂N₂O on Si(001)", "model": "The clean cell has 244 atoms and is 11.5 × 11.5 Å in the plane. It repeats 18 Å of Si and 10 Å of amorphous Si₂N₂O, with no vacuum. In the plane the Si has r²SCAN's lattice constant (a = 5.444 Å). The film is one small, fully bonded network of about 2.9 g/cm³, which stands in for the glass. The channel's atoms with one, two and three bonds to O or N number 2, 6 and 1 at interface 1, and 2, 6 and 1 at interface 2. The cell is one of 48 networks that were annealed by switching bonds under a model of springs, with eight H atoms on chosen sorts of site. The learned potential PET-MAD relaxed the lowest, and r²SCAN chose among eight for a low energy, a clean gap, a small field in the channel and a usual density. The first choice broke bonds as it aged, and this is a later one. The cell was aged until 47 anneals and pushes with PET-MAD proposed nothing that r²SCAN put 0.01 eV lower. r²SCAN then relaxed its atoms and its period. A real interface has many local structures, and this is only one.", "method": "Plane-wave PAW DFT in our DFT code, with waves that fade out about a cutoff of 510 eV and end at 561, the one k-point (¼, ¼, ¼) and 0.01 eV of Gaussian smearing. A model of springs sketched routes for this step, with its possible partners and the sides from which they meet. PET-MAD and another learned potential followed those, and proposed 8 routes. The meta-GGA r²SCAN took a single point at each one's top, and relaxed the ends of each, with all atoms free in a fixed lattice. It ran a climbing-image nudged elastic band of five inner images on 1 of them. The screened hybrid HSE06 then relaxed that route's ends and band again. The values in the double range-separated hybrid HISS are single points on HSE06's structures. A charge's periodic images are removed by this study's own solution of Komsa and Pasquarello's model for layered dielectrics. A band edge is the bulk's in the same functional, lined up by the potential in its layer. Every functional's start, top and end were solved with a search for lower electronic states. This is one step at one site of one model, and another mechanism can be lower. The energies have no vibrations, tunnelling or temperature.", "known_errors": "Against 10 measured activation energies of H₂'s reaction with dangling bonds and of the H's loss, with zero-point terms, HSE06 was 0.35 eV off on average (16% of their size). That missed our marks, but beat predicting no change between like cases. The others' mean misses were: HISS 0.36 eV (17%), r²SCAN 0.39 eV (18%). At the Si and Ge of a channel, its barriers counted from H₂ in the gas were on average 0.33 eV too low (21%), and its energies to free an H atom 0.48 eV too high (18%). Some of the measured barriers count from H₂ dissolved in the oxide, which could move that first error by 0.1 eV (6%) either way. Those are all in Si, SiGe, SiC or SiO₂, and no other material's, passivant's or step's energy was checked. In 162 cases drawn at random, a wider search from another seed found a top over 0.1 eV lower in r²SCAN for 11, by up to 1.05 eV (65% of its barrier). In 124 cases, VASP's r²SCAN barrier on the same structures differed by 0.01 eV on average (0.9%). A site alone was relaxed once from the clean stack's structure, with no search for lower forms. ", "notes": ["The path was begun for the named step, so a more direct one between these ends can be much lower.", "In HSE06 and r²SCAN the step between the relaxed ends differs from its name, as Si177–H245 is bonded at both ends.", "In HSE06 and r²SCAN the end's H₂ is stretched, so it is bound to the site and not free.", "In HSE06 the end lies under 0.03 eV below the top, and so is hardly a minimum.", "In r²SCAN the end reacted as it relaxed, so it was relaxed again with Si177–H245 and O230–H246 held apart, at about a learned potential's distance. It is no minimum, and energies that count from it depend on that distance.", "In r²SCAN the program warned that the band's barrier is doubtful.", "In r²SCAN no point of the path is higher than its end, which stands for the top."], "conventions": "The reaction energy is the end's less the start's. Each is this route's own local minimum, with the reactants or the products side by side, and their lowest form can lie well under it. Atoms keep their numbers in the clean stack, but for added ones and the site's own H, which follow those, and z runs across the layers. Each near atom is given in one periodic image, so a bond may cross the cell's edge. An IAO charge is an atom's charge in our DFT code's intrinsic atomic orbitals. This thin cell's gap is wider than the bulk's, so it can hold a carrier on atoms that it would leave in a thick layer.", "bonds_in_HSE06": {"broken": ["O230–H246"], "formed": ["H245–H246"]}, "barrier_eV": {"HSE06": 0.67, "HISS": 0.76, "r²SCAN": 0.61}, "reverse_barrier_eV": {"HSE06": 0.0, "HISS": 0.01, "r²SCAN": 0.0}, "reaction_energy_eV": {"HSE06": 0.66, "HISS": 0.75, "r²SCAN": 0.61}, "eV over the neutral dangling bond alone, H₂ in the gas and a hole at the valence edge of Si": {"start": {"HSE06": -0.63, "HISS": -0.88, "r²SCAN": -0.22}, "top": {"HSE06": 0.04, "HISS": -0.12, "r²SCAN": 0.38}, "end": {"HSE06": 0.03, "HISS": -0.13, "r²SCAN": 0.38}}, "agreement_of_the_functionals": {"spread_of_the_barrier": "0.15 eV, or 22% of HSE06's barrier", "all_give_the_reaction_energy_one_sign": true}, "paths": {"HSE06": {"distance_along_it_angstrom": [0.0, 0.23, 0.52, 0.74, 0.98, 1.25, 1.37], "uncorrected_energy_eV": [0.0, 0.02, 0.1, 0.33, 0.62, 0.67, 0.67], "lengths_angstrom": {"Si177–H245": [1.48, 1.49, 1.49, 1.54, 1.63, 1.72, 1.75], "O230–H246": [0.99, 0.99, 1.01, 1.13, 1.41, 1.7, 1.8], "H245–H246": [1.44, 1.38, 1.29, 1.1, 0.91, 0.82, 0.8]}}, "r²SCAN": {"distance_along_it_angstrom": [0.0, 0.23, 0.47, 0.73, 0.99, 1.22, 1.46], "uncorrected_energy_eV": [0.0, 0.02, 0.08, 0.34, 0.56, 0.6, 0.62], "lengths_angstrom": {"Si177–H245": [1.49, 1.49, 1.49, 1.56, 1.65, 1.73, 1.83], "O230–H246": [1.0, 1.01, 1.03, 1.19, 1.48, 1.72, 1.94], "H245–H246": [1.41, 1.34, 1.27, 1.04, 0.87, 0.81, 0.79]}}}, "hydrogen's_vibrations_in_r²SCAN": {"moving_atoms_with_all_others_held": ["H245", "H246"], "harmonic_modes_per_cm": {"start": [604, 762, 931, 1141, 2153, 2992], "top": [329, 473, 539, 870, 1051, 3716], "end": [329, 473, 539, 870, 1051, 3716]}, "zero_point_energy_to_add_eV": {"barrier": {"H": -0.099, "D": -0.07}, "reverse_barrier": {"H": 0.0, "D": 0.0}, "reaction_energy": {"H": -0.099, "D": -0.07}}}, "rates": {"about": "Estimates as (kT/h) exp(−barrier/kT), with any zero-point term above, and with no entropy or tunnelling. They are for atoms that already lie as at that end, so the supply of a reactant isn't in them. A barrier under 0.15 eV has none, nor has a path with no top between its ends, or an end that is held or that lies over a dip. The isotope ratio is from the harmonic partition functions of the modes above. An error of 0.1 eV is a factor of 18 at 125 °C, and of 6 at 400 °C.", "forward at 125 °C": {"log10_per_second": {"HSE06": 5.7, "HISS": 4.6}, "spread_in_decades": 1.1}, "forward at 400 °C": {"log10_per_second": {"HSE06": 8.9, "HISS": 8.2}, "spread_in_decades": 0.7}}, "electrons_in_HSE06": {"gap of Si, eV": 1.13, "start": {"iao_charges": {"H245": -0.2, "H246": 0.42, "Si177": 1.4, "O230": -0.73}}, "top": {"iao_charges": {"H245": 0.01, "H246": 0.2, "Si177": 1.54, "O230": -0.89}}, "end": {"iao_charges": {"H245": 0.04, "H246": 0.18, "Si177": 1.54, "O230": -0.9}}}, "ends_in_HSE06": {"start": [{"atom": "H245", "bonds_angstrom": {"Si177": 1.485}}, {"atom": "H246", "bonds_angstrom": {"O230": 0.99}}, {"atom": "Si177", "bonds_angstrom": {"H245": 1.485, "O224": 1.62, "N136": 1.718, "N145": 1.723}, "bond_angles_degrees": [103.2, 108.9, 109.1, 110.0, 110.8, 114.3]}, {"atom": "O230", "bonds_angstrom": {"H246": 0.99, "Si205": 1.684, "Si204": 1.713}, "bond_angles_degrees": [113.6, 115.0, 115.0]}], "end": [{"atom": "H245", "bonds_angstrom": {"H246": 0.802, "Si177": 1.75}, "bond_angles_degrees": [90.5]}, {"atom": "H246", "bonds_angstrom": {"H245": 0.802}}, {"atom": "Si177", "bonds_angstrom": {"O224": 1.591, "N145": 1.674, "N136": 1.681, "H245": 1.75}, "bond_angles_degrees": [95.3, 107.2, 108.9, 111.4, 114.9, 117.6]}, {"atom": "O230", "bonds_angstrom": {"Si205": 1.611, "Si204": 1.633}, "bond_angles_degrees": [112.5]}]}, "near_atoms_in_HSE06_angstrom": {"start": {"H246": [0.12, 0.69, 0.52], "H245": [-0.19, -0.33, -0.46], "O230": [0.05, 1.26, 1.32], "Si177": [0.55, -1.53, -0.9], "O224": [2.14, -1.25, -0.76], "Si204": [-1.46, 1.24, 2.12], "Si205": [1.37, 1.17, 2.37], "O231": [-1.64, 1.72, -1.72], "N145": [0.13, -2.98, -0.06], "O241": [-1.31, -0.23, 2.73], "H168": [-1.85, -2.24, 0.85], "N125": [-2.51, 1.62, 0.9], "N136": [0.34, -1.73, -2.6], "O220": [-2.18, -1.61, -1.71], "N163": [1.98, -0.41, 2.49], "N149": [2.6, 1.74, 1.41], "Si184": [-1.27, -1.48, -3.06], "N169": [-0.71, 3.69, 0.2], "Si196": [2.96, -2.68, -0.97], "O234": [-1.44, 2.45, 3.17], "O244": [0.95, 1.93, 3.7], "Si190": [0.95, -3.29, -3.08], "O239": [2.21, -3.56, -2.1]}, "top, those over 0.1 Å from the start": {"H246": [0.0, 0.0, 0.0], "H245": [-0.44, -0.31, -0.62], "O230": [0.04, 1.14, 1.25], "Si177": [0.59, -1.65, -0.93], "Si204": [-1.39, 1.2, 2.05], "Si205": [1.3, 1.15, 2.26], "H168": [-1.85, -2.26, 0.98]}, "end, those over 0.1 Å from the start": {"H246": [-0.01, -0.05, -0.06], "H245": [-0.5, -0.33, -0.63], "O230": [0.04, 1.17, 1.26], "Si177": [0.59, -1.66, -0.94], "Si204": [-1.39, 1.2, 2.05], "Si205": [1.3, 1.15, 2.26], "H168": [-1.86, -2.26, 0.99]}}, "other_routes_in_r²SCAN": ["Its end relaxed to quite another structure.", "Its end relaxed to quite another structure.", "Its end relaxed to quite another structure."], "run_times": ["r²SCAN relaxation in our DFT code (244 atoms): 43 s on 16 vCPUs (AMD EPYC).", "r²SCAN single point with a search for lower states in our DFT code, 4 runs (243 to 245 atoms): 87 to 178 s each on 16 vCPUs (AMD EPYC).", "sketches of the reaction's routes from a model of springs: 4 s on 2 vCPUs (AMD EPYC).", "searches for saddles and their ends with a learned potential, and not DFT (245 atoms): 86 s on one shared H100.", "r²SCAN single point in our DFT code, 8 runs (245 atoms): 32 to 76 s each on 16 vCPUs (AMD EPYC, AMD EPYC 9755, Intel Xeon, Intel Xeon 6975P-C).", "r²SCAN relaxation of a reaction's end in our DFT code, 18 runs (243 to 245 atoms): 72 to 519 s each on 16 vCPUs (AMD EPYC, AMD EPYC 9755, Intel Xeon, Intel Xeon 6975P-C, Intel Xeon Platinum 8375C).", "search of the reaction's routes with the learned potential PET-MAD (245 atoms): 1,321 s on 16 vCPUs (Intel Xeon).", "r²SCAN elastic band in our DFT code (245 atoms): 734 s on 16 vCPUs (Intel Xeon).", "HSE06 relaxation in our DFT code (244 atoms): 251 s on 16 vCPUs (AMD EPYC).", "HSE06 single point with a search for lower states in our DFT code, 4 runs (244 to 245 atoms): 364 to 1,001 s each on 32 vCPUs (AMD EPYC, AMD EPYC 9755).", "HSE06 relaxation of a reaction's end in our DFT code, 2 runs (245 atoms): 276 to 482 s each on 16 vCPUs (AMD EPYC).", "HSE06 elastic band in our DFT code (245 atoms): 2,017 s on 32 vCPUs (Intel Xeon).", "HSE06 relaxation of a reaction's end in our DFT code (243 atoms): 20 s on one H100.", "HSE06 single point with a search for lower states in our DFT code (243 atoms): 37 s on one H100.", "HISS single point with a search for lower states in our DFT code, 4 runs (244 to 245 atoms): 365 to 984 s each on 32 vCPUs (AMD EPYC, AMD EPYC 9755, Intel Xeon).", "HISS single point with a search for lower states in our DFT code (243 atoms): 44 s on one H100.", "r²SCAN displacements of hydrogen in our DFT code, 2 runs (245 atoms): 356 to 592 s each on 16 vCPUs (Intel Xeon)."]}